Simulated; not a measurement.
{"formula": "Cs2Hg2SnI4", "space_group": "I4/mmm", "property": "relaxed structure and formation energy", "method": {"name": "r²SCAN+rVV10", "program": "our DFT code"}, "notes": ["A learned potential took the relaxation's first steps, and DFT finished it. No distortion of lower symmetry was looked for, except any that an order of spins or orbitals brings, so the crystal may be unstable against one.", "The values with spin–orbit coupling rest on a further run, with no atom moved. All the others leave it out. In our tests on six compounds, our DFT code and VASP differed by 0.01 eV per atom on average in the coupling's effect on the formation energy.", "The hull is built from a list of measured and predicted phases of these elements, in the same method. Most of those were relaxed by a learned potential and then loosely by DFT, which in a few left the potential's cell as it was.", "Our list of phases has no other structure of this formula, so none was compared."], "caution": "Some of these results are doubtful; see the notes after them.", "structure": {"cell": {"a": 9.04, "c": 8.928}, "sites": [["Cs", "4d", 0, 0.5, 0.25], ["Hg", "4e", 0, 0, 0.332], ["Sn", "2a", 0, 0, 0], ["I", "8h", 0.2443, 0.2443, 0]], "relaxed_in": "r²SCAN+rVV10", "before_relaxation": {"source": "a calculated one from the Alexandria database", "space_group": "I4/mmm", "cell": {"a": 9.215, "c": 9.373}, "sites": [["Cs", "4d", 0, 0.5, 0.25], ["Hg", "4e", 0, 0, 0.3278], ["Sn", "2a", 0, 0, 0], ["I", "8h", 0.2423, 0.2423, 0]]}}, "values": {"formation_energy_eV_per_atom": -0.965, "energy_above_hull_meV_per_atom": 31, "cohesive_energy_eV_per_atom": 2.33, "band_gap_eV": 0.0, "states_at_fermi_level_per_eV_per_atom": 0.019, "unenhanced_sommerfeld_coefficient_mJ_per_K2_per_mol_of_atoms": 0.04, "density_g_per_cm3": 5.89, "volume_Å3_per_atom": 40.54, "magnetic_order": "none", "formation_energy_with_spin_orbit_eV_per_atom": -0.942, "band_gap_with_spin_orbit_eV": 0.0, "states_at_fermi_level_with_spin_orbit_per_eV_per_atom": 0.03, "dimensions_of_bonding": 3, "is_polar": false, "nearest_neighbours_Å": {"Hg–Sn": 2.96, "Sn–I": 3.12, "Cs–I": 3.9}, "neighbours": {"Cs": "8 I at 3.90 Å [CsI₈ cube]", "Hg": "1 Sn at 2.96 Å, 1 Hg at 3.00 Å (Sn–Hg–Hg 180°) and 4 I at 3.60 Å [HgI₄, all to one side, with angles of 80 and 131°; 4 more I at 4.31 Å]", "Sn": "2 Hg at 2.96 Å and 4 I at 3.12 Å", "I": "1 Sn at 3.12 Å, 2 Hg at 3.60 Å and 4 Cs at 3.90 Å"}, "lowest_mixture_of_other_formulas": [{"formula": "CsSnI3", "space_group": "Pnma", "share_of_atoms": 0.556, "formation_energy_eV_per_atom": -1.071, "structure_is_from": "the Materials Project"}, {"formula": "CsI", "space_group": "Pm-3m", "share_of_atoms": 0.222, "formation_energy_eV_per_atom": -1.802, "structure_is_from": "the Materials Project"}, {"formula": "Hg", "share_of_atoms": 0.222}], "energy_above_that_mixture_meV_per_atom": 31}, "notes_on_the_results": {"notes": ["The states at the Fermi level are averaged over about 0.1 eV. The mesh of k-points doesn't resolve so few, so they and the Sommerfeld coefficient are only rough.", "Through its 4 I, Hg shares a face with 1 Hg, and corners with 4 Sn. Through its 4 I, Sn shares corners with 8 Hg. That count leaves out Cs.", "The formation energy is relative to bcc Cs, solid Hg, grey Sn and solid I₂.", "No lower state came from starting with parallel spins.", "Any gap is under 0.05 eV, as the valence and conduction bands touch or nearly do.", "With spin–orbit coupling it has no gap, as the valence and conduction bands overlap by at least 0.05 eV.", "Its bands, in r²SCAN+rVV10, touch or overlap only slightly, and that functional can close a real gap."], "on_the_method": {"known_error": "On compounds with a large volume per atom in our tests, it missed measured formation enthalpies by 0.06 eV per atom and volumes by 1.7% on average. Its competing phases and elements may have used any of our builds. Put on one zero, their energies agreed within 0.13 meV per atom in nine of ten, but about one magnetic run in fifty ended in another state."}}, "run_times": {"relaxation_and_ground_state": ["The learned potential PET-MAD, first guess at the structure, which DFT may not use (9 atoms): 8 s on 4 vCPUs (AMD EPYC).", "Our DFT code, r²SCAN+rVV10 single point, 5 runs (9 atoms): from 17 s (5×5×5 k-mesh, light settings) to 27 s (5×5×5 k-mesh, spin-polarised, light settings) on 4 vCPUs (Intel Xeon), summing to 1.9 min.", "Our DFT code, r²SCAN+rVV10 relaxation, 3 runs (9 atoms): from 15 s (4×4×4 k-mesh, 7 steps) to 18 s (256 k-points, 5 steps) on 16 vCPUs (Intel Xeon), summing to 51 s.", "Our DFT code, r²SCAN+rVV10 single point with band energies, 2 runs (9 atoms, 5×5×5 k-mesh): 7 s (bands at 66 k-points) and 35 s (bands at 218 k-points) on 16 vCPUs.", "Our DFT code, r²SCAN+rVV10 single point with band energies, 2 runs (9 atoms, 5×5×5 k-mesh): 18 s (bands at 14 k-points) and 21 s (bands at 16 k-points) on 4 vCPUs (Intel Xeon).", "Our DFT code, r²SCAN+rVV10 single point with density of states (9 atoms, 4×4×4 k-mesh, 8×8×8 k-mesh for the density of states): 17 s on 16 vCPUs (Intel Xeon).", "Our DFT code, r²SCAN+rVV10+SOC single point with density of states (9 atoms, 4×4×4 k-mesh, 8×8×8 k-mesh for the density of states): 37 s on 16 vCPUs (Intel Xeon).", "Our DFT code, r²SCAN+rVV10+SOC single point with band energies (9 atoms, 4×4×4 k-mesh, bands at 9 k-points): 16 s on 16 vCPUs (Intel Xeon).", "Together these used 54 vCPU-minutes."]}}